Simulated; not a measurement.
{"formula": "BaLaAgSe2S", "space_group": "Cmcm", "property": "point defect", "of": {"defect": "Y on Ba's site"}, "method": {"name": "DD-RSH-CAM supercell at one k-point, with the atoms held where r²SCAN+rVV10 left them after a search in PBEsol, and corrected for its size", "program": "VASP 6.6.1, with our DFT code for the band gap and the permittivities, and pydefect 0.10.1 for the correction", "known_error": "Seventeen donors' levels were 0.19 eV from measured ones on average, but the six deeper than 0.1 eV were 0.4 off and the worst 1.7."}, "notes": ["Charges from +1 to −1 were calculated, in a supercell of 48 atoms whose images lie 9.6 Å apart. There, at one mean-value k-point, away from Γ, VASP relaxed 13 defect structures with PBEsol, and then, with r²SCAN+rVV10, the best at each charge that the defect held. A relaxation stops, often at its first step in the second functional, once it is predicted to gain under 4 meV more in the first or 8 meV in the second, and that gain is counted. One that runs out of steps may have up to 50 meV left. The size correction (after Kumagai and Oba) uses a static permittivity of 12.4 to 15.5 by axis.", "The remaining notes are on the crystal's structure and ground state.", "r²SCAN+rVV10 puts Cu's and Ag's filled d levels too high, so such a compound's gap is typically 0.6 to 1.1 eV too narrow, and can close."], "caution": "Some of these results are doubtful; see the notes after them.", "values": {"stable_charges": null, "transition_levels": null}, "structure": {"cell": {"a": 4.343, "b": 14.02, "c": 10.804}, "sites": [["Ag", "4c", 0, 0.4732, 0.25], ["Ba", "4c", 0, 0.7399, 0.25], ["La", "4a", 0, 0, 0], ["Se", "8f", 0, 0.3567, 0.0588], ["S", "4c", 0, 0.0755, 0.25]], "relaxed_in": "r²SCAN+rVV10", "starting_structure": "a calculated one from the Open Quantum Materials Database"}, "ground_state": {"method": "r²SCAN+rVV10", "program": "our DFT code", "energy_above_hull_meV_per_atom": 0, "magnetic_order": "none"}, "notes_on_the_results": {"notes": ["VASP then ran DD-RSH-CAM on three of the defect's structures and on the perfect cell, with the atoms held. Those are the states that were stable in r²SCAN or might become so, and the hybrid hasn't tested any other charge. The valence-band top is the perfect cell's highest level, moved by r²SCAN's step from its k-point to the true top, and the gap of 2.6 eV is DD-RSH-CAM's by our DFT code. DD-RSH-CAM's share of exact exchange falls from 100% at short range to 16% at long range, which is the inverse of the crystal's electronic permittivity, and is half way between at 0.4 Å.", "Its levels in DD-RSH-CAM aren't settled, since at a charge of 0 a carrier has a wide orbital, which in so small a cell gains up to 0.3 eV too much by exchange with itself.", "Counting from the valence-band top, the study from r²SCAN+rVV10's energies, in HSE06's gap of 2.3 eV, has (+1/0) not settled.", "These further numbers aren't settled. By DD-RSH-CAM's own states, at +1, 0 and −1, (+1/0) lies 0.00 eV below the conduction-band bottom. The energy of an electron in a wide orbital depends on the cell. At its one k-point, the perfect crystal's lowest empty level lies 0.47 eV above the conduction-band bottom, and the electron gains up to 0.26 eV by exchange with itself."]}, "run_times": {"this_property": ["Our DFT code, r²SCAN DFPT permittivity and Born charges with their ground state (12 atoms, 48 k-points, further k-points of its own for the field's response): 38 s on 16 vCPUs (AMD EPYC).", "Our DFT code, RPA@r²SCAN dielectric matrix at one q-point with its ground state (12 atoms, 3 k-points, 1,372 empty bands, 150 eV screening cutoff): 59 s on 16 vCPUs (Intel Xeon).", "Our DFT code, DD-RSH-CAM single point (12 atoms, 48 k-points): 2.3 min on 16 vCPUs (AMD EPYC).", "Our DFT code, DD-RSH-CAM's screened stand-in single point with band energies (12 atoms, 48 k-points, bands at 2 k-points): 2.0 min on 16 vCPUs (AMD EPYC).", "Our DFT code, r²SCAN single point, 2 runs (12 atoms): 12 s (48 k-points) and 18 s (144 k-points) on 4 vCPUs (AMD EPYC).", "Our DFT code, r²SCAN single point with band energies (12 atoms, 48 k-points, bands at 52 k-points): 10 s on 16 vCPUs (AMD EPYC).", "Our DFT code, r²SCAN single point with band energies, 2 runs (12 atoms, 48 k-points): 13 s (bands at 16 k-points) and 14 s (bands at 8 k-points) on 4 vCPUs (AMD EPYC).", "Our DFT code, HSE06 single point with band energies (12 atoms, 48 k-points, bands at 2 k-points): 4.6 min on 16 vCPUs (Intel Xeon).", "Our DFT code, r²SCAN single point with band energies (12 atoms, 81 k-points, bands at 4 k-points): 21 s on 4 vCPUs (Intel Xeon).", "Our DFT code, r²SCAN DFPT Γ-point phonons, permittivity and Born charges with their ground state (12 atoms, 48 k-points, further k-points of its own for the field's response): 55 s on 16 vCPUs (AMD EPYC).", "pydefect, finite-size charge corrections, 21 runs: 2 to 3 s each on 4 vCPUs, summing to 45 s.", "Its runs, timed or not, include those on the perfect crystal, and the semilocal search for the defect's structures."]}}